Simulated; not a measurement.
{"formula": "Mg3ZnO4", "space_group": "R-3m", "property": "relaxed structure and formation energy", "method": {"name": "r²SCAN", "program": "dft", "known_error": "On oxides and halides in our tests, it missed measured formation enthalpies by 0.07 eV per atom and volumes by 1% on average. Its competing phases and elements may have used any of our builds. Put on one zero, their energies agreed within 0.13 meV per atom in nine of ten, but about one magnetic run in fifty ended in another state."}, "notes": ["A learned potential took the relaxation's first steps, and DFT finished it. No distortion of lower symmetry was looked for, except any that an order of spins or orbitals brings, so the crystal may be unstable against one.", "The hull is built from a list of measured and predicted phases of these elements, in the same method. Most of those were relaxed by a learned potential and then loosely by DFT, which in a few left the potential's cell as it was.", "A label such as Mg1 counts that element's sites, in the structure's order.", "The formation energy is relative to hcp Mg, hcp Zn and O₂ molecules.", "The gap in r²SCAN is typically 20 to 30% too narrow, by our tests."], "caution": "Some of these results are doubtful; see the notes after them.", "structure": {"cell": {"a": 2.987, "c": 29.208}, "sites": [["Mg", "3a", 0, 0, 0], ["Mg", "6c", 0, 0, 0.2503], ["Zn", "3b", 0, 0, 0.5], ["O", "6c", 0, 0, 0.1237], ["O", "6c", 0, 0, 0.3748]], "relaxed_in": "r²SCAN", "before_relaxation": {"source": "a calculated one from the Materials Project", "space_group": "R-3m", "cell": {"a": 3.026, "c": 29.568}, "sites": [["Mg", "3a", 0, 0, 0], ["Mg", "6c", 0, 0, 0.2502], ["Zn", "3b", 0, 0, 0.5], ["O", "6c", 0, 0, 0.1235], ["O", "6c", 0, 0, 0.3749]]}}, "values": {"formation_energy_eV_per_atom": -2.613, "energy_above_hull_meV_per_atom": 26, "cohesive_energy_eV_per_atom": 4.86, "band_gap_eV": 4.12, "gap_is_direct": false, "least_direct_gap_eV": 4.14, "density_g_per_cm3": 4.47, "volume_Å3_per_atom": 9.4, "magnetic_order": "none", "dimensions_of_bonding": 3, "is_polar": false, "nearest_neighbours_Å": {"Mg–O": 2.09, "Zn–O": 2.13}, "neighbours": {"Mg1": "6 O at 2.11 Å [MgO₆ octahedron]", "Mg2": "6 O (3 at 2.09 and 3 at 2.11 Å) [MgO₆ octahedron]", "Zn": "6 O at 2.13 Å [ZnO₆ octahedron]", "O1": "3 Mg at 2.09 Å and 3 Zn at 2.13 Å", "O2": "6 Mg at 2.11 Å"}, "shortest_distances_of_other_pairs_Å": {"Mg–Mg": 2.98, "Zn–Zn": 2.99, "Mg–Zn": 2.99}, "lowest_mixture_of_other_formulas": [{"formula": "MgO", "space_group": "Fm-3m", "share_of_atoms": 0.75, "formation_energy_eV_per_atom": -2.973, "structure_is_from": "the Materials Project"}, {"formula": "ZnO", "space_group": "P6_3mc", "share_of_atoms": 0.25, "formation_energy_eV_per_atom": -1.636, "structure_is_from": "the Materials Project"}], "energy_above_that_mixture_meV_per_atom": 26}, "notes_on_the_results": {"notes": ["Through its 6 O, Mg1 shares edges with 12 Mg, and corners with 6 Mg (Mg–O–Mg 180°). Through its 6 O, Mg2 shares edges with 9 Mg and 3 Zn, and corners with 3 Mg (Mg–O–Mg 180°) and 3 Zn. Through its 6 O, Zn shares edges with 6 Mg and 6 Zn, and corners with 6 Mg.", "Another structure of this formula, one from the Materials Project in space group Pm-3m, lies 3 meV per atom below the crystal, which counts as a tie, and has nearly the same volume.", "No moments survive from a start with parallel spins.", "The band gap is indirect, from the zone-boundary point k = (0, 0, 1.5) to Γ. The least direct gap lies at Γ. Here k is in the reciprocal axes of the conventional cell."]}, "run_times": {"relaxation_and_ground_state": ["The learned potential PET-MAD, first guess at the structure, which DFT may not use (8 atoms): 11 s on 4 vCPUs (AMD EPYC).", "r²SCAN single point, 2 runs (8 atoms): 6 s (128 k-points, spin-polarised) and 7 s (675 k-points) on 4 vCPUs (AMD EPYC).", "r²SCAN relaxation (8 atoms, 128 k-points, 5 steps): 6 s on 4 vCPUs (AMD EPYC).", "r²SCAN single point with band energies, 2 runs (8 atoms, 128 k-points): 5 s (bands at 6 k-points) and 6 s (bands at 89 k-points) on 4 vCPUs (AMD EPYC).", "Together these used 2.7 vCPU-minutes."]}}